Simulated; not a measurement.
{"property": "adsorption energy", "adsorbate": "SiH4", "adsorbate_name": "silane", "adsorbate_formula": "H4Si", "surface": "bare Pd(111)", "series": ["Adsorption of the hydrides of Si, P, S and Cl on bare Pd(111), changing the element", "Adsorption of the chlorosilanes on bare Pd(111), changing the number of Cl", "Adsorption of the methylsilanes on bare Pd(111), changing the number of methyl groups", "Adsorption of the dimethylaminosilanes on bare Pd(111), changing the number of amino groups", "Adsorption of the compounds SiX4 on bare Pd(111), changing the ligands", "Adsorption of the compounds MH4 on bare Pd(111), changing the central atom M", "Adsorption of SiH4 on the close-packed faces of bare metals, changing the metal"], "definition": "The energy of the slab with one adsorbate, less those of the relaxed clean slab and the free adsorbate, so that a negative one means binding. It has no zero-point, thermal or spin–orbit term.", "method": "Plane-wave PAW DFT, with a dipole correction and Gaussian smearing of 0.2 eV, extrapolated to none. r²SCAN+rVV10 relaxed the slabs at a cutoff of 570 eV with a shifted 2×2 mesh, and their energies are single points with a shifted 3×3 mesh. rev-vdW-DF2, vdW-DF2 and RPBE each relaxed the lowest structure and its references again, with no search of its own (so a looser form may be lower in it) and with the slab scaled to its own lattice, at 510 eV (570 for vdW-DF2). The free adsorbate is in a box, at Γ with 0.01 eV of smearing. The DFT code's cutoffs are the middle of a smooth edge, and its single points have its search for lower electronic states. The slab's runs have no spin, though r²SCAN+rVV10 would lower the clean one's free energy at this smearing by 0.43 eV by making it magnetic, which is probably an artefact.", "slab": "The slab was cut from the bulk crystal, with 4 atomic layers. The lowest 2 are held at the bulk's places. Its cell has 64 Pd, and one adsorbate on one side, which is 0.95 per nm².", "search": "The learned potential PET-MAD with D3 and another learned potential proposed poses from 208 starts and 48 further moves. DFT took a few steps in 8 trials, and went on to relax 4. The search was for the whole molecule, and didn't look for its reactions, whose products may lie much lower. Starts were put in contact, so a barrier may lie between the gas and a structure here.", "known_errors": "Against 21 measured energies of atoms, CH₃, CO and NO on late transition metals, most at a higher coverage than ours, r²SCAN+rVV10 failed our check. It missed them by 0.55 eV on average (23% of their mean), always binding too strongly, and changes between like cases by 0.14 eV (38%). The other methods' errors in the energies were 20% in rev-vdW-DF2, 8% in vdW-DF2 and 8% in RPBE. For CO and NO alone r²SCAN+rVV10's error was 51%, and it put CO on another site on 4 of 5 metals where it is measured on top. None of those adsorbates had Si. Against the RPA on its own structures, on Cu, Ru, Mo and TiN, r²SCAN+rVV10 bound molecules more strongly by 0.42 eV on average (44%, in 38 cases), and atoms and radicals by 0.45 eV (12%, in 17). rev-vdW-DF2 did so by 21% and 13%. In 70 random cases, two searches that were at least as thorough as this one differed by over 0.05 eV in five (by up to 1.2 eV, or about 50%), and in a sixth only one of them found a minimum with the molecule whole. So a lower structure is missed in a few per cent or more. In 25 cases, 1.3 to 2 times the area moved the energy by 0.02 eV on average (1%), and 0.19 at most. On ten metallic faces two more held layers moved CO's and O's energies by 0.06 eV on average (2%), and by 0.13 at most.", "outcome": "No start stayed whole when DFT relaxed it, even one that began with no bond to the surface, so there is no value for the whole adsorbate. The rest is for the lowest product of those starts or of the same at other sites, which needn't be the lowest that there is.", "energy_of_that_product_eV": {"r²SCAN+rVV10": -3.69, "rev-vdW-DF2": -3.24, "vdW-DF2": -1.73, "RPBE": -2.45}, "agreement": "The 4 functionals agree on the sign. They span 1.96 eV, or 53% of r²SCAN+rVV10's value.", "in_r²SCAN+rVV10": {"geometry": {"about": "A bond here is a distance within 0.4 Å of the sum of two covalent radii, or 0.3 Å with H.", "binding": "It is split into SiH (bonded to the surface's Pd) and 3 × H (bonded to the surface's Pd). Within the adsorbate 3 Si–H bonds opened.", "bonds_to_the_surface": {"adsorbate Si (which had bonds to 4 H) to surface Pd": {"ang": [2.22, 2.23, 2.29], "bond_index_ICOBI": [0.67, 0.64, 0.58]}, "adsorbate H (which had bonds to 1 Si) to surface Pd": {"ang": [1.76, 1.77, 1.77, 1.78, 1.78, 1.78, 1.85, 1.86, 1.86], "bond_index_ICOBI": [0.27, 0.27, 0.26, 0.26, 0.26, 0.26, 0.21, 0.2, 0.19]}}, "height_of_its_lowest_Si_over_the_outermost_Pd_ang": 1.57, "its_most_changed_bonds_free_and_adsorbed_ang": {"Si–H": [[1.481, 1.492]]}, "largest_move_in_the_slab_but_for_H_ang": {"Pd": 0.17}, "shortest_distance_to_its_periodic_images_ang": 5.51}, "rVV10's_term_within_the_whole_eV": -0.32, "bader_charges_e": {"net_on_the_adsorbate's_atoms": 0.98, "at_its_closest_bonds_before_and_after": {"adsorbate Si (which had bonds to 4 H)": [2.77, 1.93], "adsorbate H (which had bonds to 1 Si)": [-0.69, -0.1], "surface Pd": [-0.03, -0.42]}}, "dipole_of_the_free_adsorbate_debye": 0.0, "work_function_clean_and_covered_eV": [5.33, 5.08], "d_band_centre_of_the_clean_site_from_the_fermi_level_eV": {"Pd": -1.82}, "other_relaxed_structures": [{"binding": "It is split into SiH2 (bonded to the surface's Pd) and 2 × H (bonded to the surface's Pd). Within the adsorbate 2 Si–H bonds opened.", "energy_from_the_same_zero_eV": -2.77}], "structure": {"about": "In Å, from the slab's nearest atom, with z along the outward normal.", "cell_ang": [[11.004, 0.0, 0.0], [-5.502, 9.529, 0.0], [0.0, 0.0, 24.0]], "adsorbate": ["Si -2.96 -3.25 1.59", "H -2.97 -3.23 3.08", "H -1.38 -0.68 0.85", "H 0.09 -3.26 0.85", "H -2.78 -6.52 0.88"], "nearest_atoms_of_the_slab": ["Pd 0.00 0.00 0.00", "Pd 1.39 -2.40 0.01", "Pd -4.17 -7.20 0.01", "Pd 0.00 -4.83 0.02", "Pd -2.81 0.01 0.03", "Pd -1.37 -7.21 0.03", "Pd -2.79 -4.87 0.06", "Pd -1.40 -2.40 0.15", "Pd -4.25 -2.36 0.00", "Pd -2.78 -6.39 -2.26", "Pd -1.41 2.38 -0.03", "Pd -2.77 -9.57 -0.04", "Pd 2.74 -4.80 -0.02", "Pd -5.55 -4.79 0.01", "Pd -1.41 0.76 -2.27", "Pd 1.34 -4.00 -2.27", "Pd -0.04 -1.63 -2.25", "Pd -1.41 -4.00 -2.24", "Pd -2.77 -1.62 -2.25"]}}, "as_the_other_functionals_relaxed_it": {"rev-vdW-DF2": {"lattice_longer_by_percent": 0.6, "bond_from_its_Si_to_Pd_ang": 2.24}, "vdW-DF2": {"lattice_longer_by_percent": 5.1, "bond_from_its_Si_to_Pd_ang": 2.28}, "RPBE": {"lattice_longer_by_percent": 2.3, "bond_from_its_Si_to_Pd_ang": 2.25}}, "orbital_levels_from_the_vacuum_eV": {"about": "An empty level within 1.2 eV of the vacuum is left out.", "r²SCAN+rVV10": {"free_adsorbate": {"highest_filled": -8.83}}}, "runs_below": "They are those on the slab with its adsorbate, and any that ran out of memory. The references' had like inputs, and are left out with their warnings. The first steps were stopped after six on purpose, which the DFT code can call a failure.", "run_times": ["relaxations with a learned potential, and not DFT (69 atoms): 24 s on one shared H100.", "search for poses with the learned potential PET-MAD-S 1.6.0 and D3 (69 atoms): 773 s on 16 vCPUs (AMD EPYC).", "r²SCAN+rVV10 first steps from several poses in the DFT code, 2 runs (69 atoms): 437 to 470 s each on 8 vCPUs (AMD EPYC).", "r²SCAN+rVV10 relaxation, 4 runs (69 atoms): 130 to 914 s each on 8 vCPUs (AMD EPYC, Intel Xeon).", "r²SCAN+rVV10 single point, 2 runs (69 atoms): 760 to 805 s each on 8 vCPUs (Intel Xeon).", "rev-vdW-DF2 relaxation (69 atoms): 93 s on 8 vCPUs (AMD EPYC).", "rev-vdW-DF2 single point (69 atoms): 102 s on 8 vCPUs (AMD EPYC).", "vdW-DF2 relaxation (69 atoms): 151 s on 8 vCPUs (AMD EPYC).", "vdW-DF2 single point (69 atoms): 85 s on 8 vCPUs (AMD EPYC).", "RPBE relaxation (69 atoms): 69 s on 8 vCPUs (AMD EPYC).", "RPBE single point (69 atoms): 71 s on 8 vCPUs (AMD EPYC)."]}